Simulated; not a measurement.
{"material": "Ag(111) on Ni₂B(101) (CuAl₂ structure)", "family": "metal films on borides", "design": {"metal": "Ag(111)", "substrate": "Ni2B(101)"}, "interface": "Ag(111) on Ni₂B(101) (CuAl₂ structure)", "metal_structure": "fcc", "model": "A clean film on a clean face, at 0 K. It is strained to a common cell with at least six of its atoms to a layer, and never to a smaller one or a multiple of that, even where the two lattices match, so it usually meets the face at many different sites. The work of adhesion is the work to part them, or twice the metal's surface energy if that is less. The contact angle follows from it by the Young–Dupré equation.", "method": "r²SCAN+rVV10 with PAW at 450 eV, in the DFT code. The learned potential PET-MAD searched for the face's reconstruction and the film's placing, and DFT relaxed the lowest that it found, with the ceramic's lower half held and the film's outer layers rigid. There is no dipole correction. Each material's crystal and surface energy, and an insulator's band edges, were calculated once beforehand, and aren't among this design's timed runs.", "check_against_measurements": {"summary": "The work of adhesion was compared with published wetting, mostly read at second hand (Samsonov 1973, Passerone 2006 and 2007, and others). Nearly all is of liquid drops, whose works were divided by 0.78, the median ratio of the liquids' measured tensions to the calculated surface energies. On 18 pairs, changes were 1.21 J/m² off, against 1.36 for predicting none. All 18 were calculated to wet fully, though 13 were measured at over 90°, perhaps on oxidised faces. Each value is then twice the metal's surface energy, whatever the substrate. With one disputed pair, Cu on TiB₂, the method is no better than predicting no change. The height is unchecked. Those pairs are all on TiB₂, ZrB₂ and HfB₂, so the other borides are unchecked, as are films of Sb, Bi and compounds.", "properties": {"work of adhesion": {"bar": "missed, with an error in a change of 1.21 J/m² where at most 0.45 was allowed, and 55% of signs right where 80% were needed", "least_change_taken_as_resolved": "1.3 J/m²"}}}, "work_of_adhesion_J_per_m2": 2.48, "work_to_part_J_per_m2": 2.83, "work_to_part_before_sides_relax_J_per_m2": 2.94, "work_to_part_by_PET_MAD_J_per_m2": 2.15, "given_back_as_sides_relax_J_per_m2": {"film": 0.07, "ceramic": 0.04}, "contact_angle_degrees": 0, "metal_surface_energy_J_per_m2": 1.24, "ceramic_surface_energy_mean_of_both_faces_J_per_m2": 2.85, "first_layer_above_highest_ceramic_atom_angstrom": 2.0, "first_layer_to_nearest_ceramic_atom": {"Ag–Ni": {"least_angstrom": 2.52, "mean_angstrom": 2.59, "film_atoms": 11, "film_atoms_near_the_least": 11, "near_means_within_angstrom": 0.35}, "Ag–B": {"least_angstrom": 2.31, "mean_angstrom": 2.78, "film_atoms": 11, "film_atoms_near_the_least": 4, "near_means_within_angstrom": 0.35}}, "in_the_top_angstrom_of_a_cell_of_the_bare_face": "2 Ni and 1 B", "area_angstrom2": 79.5, "film_principal_strains": [0.0202, -0.0145], "angle_as_laid_between_film_shortest_in_plane_bond_and_face_shortest_repeat_degrees": 21.9, "k_mesh": [5, 2, 1], "crystals": ["Ni₂B is indexed in I4/mcm, with a = 4.919 Å, c = 4.199 Å, as DFT relaxed it. It started from the Crystallography Open Database's entry 1511265, which PET-MAD relaxed first."], "structure_relaxed_by_PET_MAD": {"cell_angstrom": [[2.978, 3.915, 0.0], [-14.359, 7.831, 0.0], [0.0, 0.0, 28.542]], "elements": ["Ni", "Ni", "Ni", "Ni", "Ni", "B", "B", "B", "B", "B", "Ni", "Ni", "Ni", "Ni", "Ni", "Ni", "Ni", "Ni", "Ni", "Ni", "B", "B", "B", "B", "B", "Ni", "Ni", "Ni", "Ni", "Ni", "Ni", "Ni", "Ni", "Ni", "Ni", "B", "B", "B", "B", "B", "Ni", "Ni", "Ni", "Ni", "Ni", "Ni", "Ni", "Ni", "Ni", "Ni", "B", "B", "B", "B", "B", "Ni", "Ni", "Ni", "Ni", "Ni", "Ni", "Ni", "Ni", "Ni", "Ni", "B", "B", "B", "B", "B", "Ni", "Ni", "Ni", "Ni", "Ni", "Ni", "Ni", "Ni", "Ni", "Ni", "B", "B", "B", "B", "B", "Ni", "Ni", "Ni", "Ni", "Ni", "Ag", "Ag", "Ag", "Ag", "Ag", "Ag", "Ag", "Ag", "Ag", "Ag", "Ag", "Ag", "Ag", "Ag", "Ag", "Ag", "Ag", "Ag", "Ag", "Ag", "Ag", "Ag", "Ag", "Ag", "Ag", "Ag", "Ag", "Ag", "Ag", "Ag", "Ag", "Ag", "Ag", "Ag", "Ag", "Ag", "Ag", "Ag", "Ag", "Ag", "Ag", "Ag", "Ag", "Ag"], "positions_angstrom": [[-10.975, 7.312, 5.5], [-5.827, 3.397, 5.5], [-6.912, 7.312, 5.5], [2.299, 3.397, 5.5], [-1.764, 3.397, 5.5], [-10.037, 10.737, 5.764], [-4.889, 6.822, 5.764], [-8.952, 6.822, 5.764], [0.259, 2.906, 5.764], [-3.804, 2.906, 5.764], [-9.038, 8.863, 5.913], [-3.89, 4.948, 5.913], [-7.953, 4.948, 5.913], [-13.101, 8.863, 5.913], [0.173, 4.948, 5.913], [-9.996, 5.538, 6.981], [-1.871, 5.538, 6.981], [-5.934, 5.538, 6.981], [-11.082, 9.453, 6.981], [-0.786, 1.622, 6.981], [-11.115, 11.558, 7.244], [-5.967, 7.643, 7.244], [-10.03, 7.643, 7.244], [-0.819, 3.727, 7.244], [-4.882, 3.727, 7.244], [-12.065, 7.116, 7.56], [-3.939, 7.116, 7.56], [-8.002, 7.116, 7.56], [1.209, 3.201, 7.56], [-2.854, 3.201, 7.56], [-9.09, 8.955, 8.609], [-3.942, 5.039, 8.609], [-8.004, 5.039, 8.609], [-13.152, 8.955, 8.609], [0.121, 5.039, 8.609], [-7.053, 8.454, 8.866], [-1.905, 4.539, 8.866], [-5.968, 4.539, 8.866], [-11.116, 8.454, 8.866], [-0.82, 0.624, 8.866], [-10.088, 6.631, 9.126], [-4.941, 2.716, 9.126], [-6.026, 6.631, 9.126], [-11.174, 10.546, 9.126], [-0.878, 2.716, 9.126], [-12.142, 7.19, 10.222], [-4.018, 7.197, 10.23], [-8.08, 7.193, 10.23], [1.13, 3.283, 10.226], [-2.933, 3.278, 10.224], [-8.137, 9.28, 10.474], [-2.99, 5.363, 10.463], [-7.05, 5.366, 10.467], [-12.197, 9.276, 10.453], [-1.906, 1.454, 10.476], [-10.165, 8.78, 10.735], [-5.019, 4.881, 10.74], [-6.103, 8.788, 10.739], [0.127, 0.969, 10.736], [-0.957, 4.867, 10.735], [-10.176, 6.7, 11.796], [-5.032, 2.788, 11.775], [-6.12, 6.71, 11.796], [-11.262, 10.623, 11.763], [-0.967, 2.794, 11.804], [-9.273, 10.113, 12.124], [-4.116, 6.209, 12.152], [-8.19, 6.193, 12.142], [1.033, 2.292, 12.141], [-3.046, 2.276, 12.126], [-8.204, 8.309, 12.374], [-3.046, 4.402, 12.364], [-7.103, 4.41, 12.373], [-12.246, 8.332, 12.351], [1.015, 4.4, 12.368], [-10.226, 8.884, 13.558], [-5.062, 4.99, 13.553], [-6.186, 8.869, 13.539], [0.077, 1.068, 13.534], [-1.032, 4.935, 13.541], [-10.32, 10.966, 13.559], [-5.173, 7.042, 13.607], [-9.246, 7.028, 13.649], [-0.034, 3.117, 13.648], [-4.084, 3.118, 13.59], [-11.285, 6.575, 13.865], [-3.118, 6.592, 13.878], [-7.222, 6.538, 13.882], [-12.336, 10.498, 13.864], [-2.077, 2.596, 13.871], [-5.215, 12.629, 15.73], [-5.668, 9.909, 16.003], [-7.52, 14.55, 15.856], [-7.917, 11.78, 16.042], [-12.935, 12.42, 15.738], [-10.302, 13.459, 16.038], [-15.299, 14.218, 15.879], [-12.552, 15.303, 16.046], [-17.618, 16.083, 15.916], [-14.914, 16.973, 15.987], [-17.149, 18.836, 15.947], [-7.219, 10.211, 18.323], [-4.543, 11.294, 18.256], [-9.547, 11.999, 18.351], [-6.86, 13.079, 18.293], [-11.892, 13.772, 18.344], [-9.212, 14.864, 18.239], [-14.227, 15.552, 18.338], [-11.544, 16.64, 18.296], [-16.562, 17.339, 18.33], [-16.88, 14.496, 18.276], [-19.218, 16.273, 18.333], [-6.182, 11.559, 20.689], [-6.501, 8.712, 20.689], [-8.522, 13.339, 20.689], [-8.841, 10.491, 20.689], [-10.862, 15.118, 20.689], [-11.181, 12.271, 20.689], [-13.202, 16.898, 20.689], [-13.521, 14.051, 20.689], [-15.542, 18.678, 20.689], [-15.861, 15.83, 20.689], [-18.201, 17.61, 20.689], [-5.19, 12.864, 23.042], [-5.509, 10.017, 23.042], [-7.53, 14.644, 23.042], [-7.849, 11.796, 23.042], [-12.848, 12.508, 23.042], [-10.189, 13.576, 23.042], [-15.188, 14.288, 23.042], [-12.529, 15.356, 23.042], [-17.528, 16.068, 23.042], [-14.869, 17.136, 23.042], [-17.209, 18.915, 23.042]]}, "structure_relaxed_by_DFT": {"cell_angstrom": [[2.978, 3.915, 0.0], [-14.359, 7.831, 0.0], [0.0, 0.0, 28.542]], "elements": ["Ni", "Ni", "Ni", "Ni", "Ni", "B", "B", "B", "B", "B", "Ni", "Ni", "Ni", "Ni", "Ni", "Ni", "Ni", "Ni", "Ni", "Ni", "B", "B", "B", "B", "B", "Ni", "Ni", "Ni", "Ni", "Ni", "Ni", "Ni", "Ni", "Ni", "Ni", "B", "B", "B", "B", "B", "Ni", "Ni", "Ni", "Ni", "Ni", "Ni", "Ni", "Ni", "Ni", "Ni", "B", "B", "B", "B", "B", "Ni", "Ni", "Ni", "Ni", "Ni", "Ni", "Ni", "Ni", "Ni", "Ni", "B", "B", "B", "B", "B", "Ni", "Ni", "Ni", "Ni", "Ni", "Ni", "Ni", "Ni", "Ni", "Ni", "B", "B", "B", "B", "B", "Ni", "Ni", "Ni", "Ni", "Ni", "Ag", "Ag", "Ag", "Ag", "Ag", "Ag", "Ag", "Ag", "Ag", "Ag", "Ag", "Ag", "Ag", "Ag", "Ag", "Ag", "Ag", "Ag", "Ag", "Ag", "Ag", "Ag", "Ag", "Ag", "Ag", "Ag", "Ag", "Ag", "Ag", "Ag", "Ag", "Ag", "Ag", "Ag", "Ag", "Ag", "Ag", "Ag", "Ag", "Ag", "Ag", "Ag", "Ag", "Ag"], "positions_angstrom": [[-10.975, 7.312, 5.5], [-5.827, 3.397, 5.5], [-6.912, 7.312, 5.5], [2.299, 3.397, 5.5], [-1.764, 3.397, 5.5], [-10.037, 10.737, 5.764], [-4.889, 6.822, 5.764], [-8.952, 6.822, 5.764], [0.259, 2.906, 5.764], [-3.804, 2.906, 5.764], [-9.038, 8.863, 5.913], [-3.89, 4.948, 5.913], [-7.953, 4.948, 5.913], [-13.101, 8.863, 5.913], [0.173, 4.948, 5.913], [-9.996, 5.538, 6.981], [-1.871, 5.538, 6.981], [-5.934, 5.538, 6.981], [-11.082, 9.453, 6.981], [-0.786, 1.622, 6.981], [-11.115, 11.558, 7.244], [-5.967, 7.643, 7.244], [-10.03, 7.643, 7.244], [-0.819, 3.727, 7.244], [-4.882, 3.727, 7.244], [-12.065, 7.116, 7.56], [-3.939, 7.116, 7.56], [-8.002, 7.116, 7.56], [1.209, 3.201, 7.56], [-2.854, 3.201, 7.56], [-9.09, 8.955, 8.609], [-3.942, 5.039, 8.609], [-8.004, 5.039, 8.609], [-13.152, 8.955, 8.609], [0.121, 5.039, 8.609], [-7.053, 8.454, 8.866], [-1.905, 4.539, 8.866], [-5.968, 4.539, 8.866], [-11.116, 8.454, 8.866], [-0.82, 0.624, 8.866], [-10.088, 6.631, 9.126], [-4.941, 2.716, 9.126], [-6.026, 6.631, 9.126], [-11.174, 10.546, 9.126], [-0.878, 2.716, 9.126], [-12.145, 7.192, 10.21], [-4.021, 7.198, 10.216], [-8.083, 7.196, 10.216], [1.127, 3.284, 10.212], [-2.936, 3.278, 10.209], [-8.139, 9.28, 10.469], [-2.992, 5.363, 10.457], [-7.053, 5.365, 10.461], [-12.2, 9.278, 10.45], [-1.907, 1.452, 10.466], [-10.158, 8.775, 10.729], [-5.011, 4.872, 10.734], [-6.098, 8.782, 10.733], [0.135, 0.959, 10.732], [-0.951, 4.861, 10.728], [-10.168, 6.698, 11.77], [-5.023, 2.784, 11.75], [-6.113, 6.704, 11.765], [-11.255, 10.618, 11.739], [-0.96, 2.789, 11.769], [-9.237, 10.099, 12.081], [-4.083, 6.196, 12.102], [-8.161, 6.179, 12.096], [1.061, 2.277, 12.092], [-3.012, 2.261, 12.078], [-8.18, 8.288, 12.358], [-3.019, 4.384, 12.344], [-7.08, 4.395, 12.353], [-12.22, 8.318, 12.336], [1.035, 4.381, 12.349], [-10.204, 8.867, 13.515], [-5.035, 4.974, 13.506], [-6.164, 8.841, 13.495], [0.1, 1.047, 13.484], [-1.011, 4.912, 13.499], [-10.292, 10.935, 13.498], [-5.147, 7.011, 13.54], [-9.221, 6.998, 13.592], [-0.011, 3.087, 13.587], [-4.057, 3.089, 13.527], [-11.255, 6.544, 13.834], [-3.086, 6.562, 13.841], [-7.196, 6.491, 13.849], [-12.313, 10.466, 13.83], [-2.051, 2.556, 13.832], [-5.208, 12.598, 15.652], [-5.678, 9.9, 15.919], [-7.502, 14.541, 15.784], [-7.912, 11.78, 15.964], [-12.921, 12.402, 15.652], [-10.306, 13.44, 15.961], [-15.291, 14.214, 15.8], [-12.539, 15.309, 15.958], [-17.608, 16.093, 15.824], [-14.916, 16.963, 15.918], [-17.127, 18.842, 15.87], [-7.218, 10.207, 18.216], [-4.53, 11.284, 18.158], [-9.538, 11.995, 18.25], [-6.85, 13.075, 18.197], [-11.889, 13.771, 18.234], [-9.205, 14.86, 18.137], [-14.212, 15.544, 18.234], [-11.535, 16.644, 18.194], [-16.556, 17.337, 18.229], [-16.88, 14.499, 18.168], [-19.21, 16.276, 18.232], [-6.184, 11.561, 20.539], [-6.503, 8.714, 20.539], [-8.524, 13.341, 20.539], [-8.843, 10.493, 20.539], [-10.864, 15.12, 20.539], [-11.183, 12.273, 20.539], [-13.204, 16.9, 20.539], [-13.523, 14.053, 20.539], [-15.544, 18.68, 20.539], [-15.863, 15.832, 20.539], [-18.202, 17.612, 20.539], [-5.191, 12.866, 22.892], [-5.51, 10.019, 22.892], [-7.531, 14.646, 22.892], [-7.85, 11.798, 22.892], [-12.849, 12.51, 22.892], [-10.19, 13.578, 22.892], [-15.189, 14.29, 22.892], [-12.53, 15.358, 22.892], [-17.529, 16.07, 22.892], [-14.87, 17.138, 22.892], [-17.21, 18.917, 22.892]]}, "work_of_adhesion_is_capped": "The calculated work to part is larger than the metal's own work of cohesion, so the work of adhesion is the latter. The work to part is the interface's, and a margin of under about 0.1 J/m² doesn't settle which would break first.", "run_times": ["search of a film's placings with PET-MAD (134 atoms): 52 s on 16 vCPUs (Intel Xeon).", "r²SCAN+rVV10 relaxation of a slab, 5 runs (44 to 134 atoms): 136 to 637 s each on 16 vCPUs (AMD EPYC, Intel Xeon)."]}